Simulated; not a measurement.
{"formula": "MoPd6Pt", "space_group": "Amm2", "property": "plasma frequency and Fermi velocity", "method": {"name": "r²SCAN", "program": "The DFT code and BoltzTraP2 26.3.1", "known_error": "In our tests on 28 metals, its plasma frequencies missed the measured ones by 13% in the median and were mostly too high, most of all in the magnets Fe and FeSn, at 1.7 and 2.6 times the measured."}, "notes": ["BoltzTraP2 interpolated the bands from 1936 irreducible k-points. The sums over the Fermi surface are at 300 K, without spin–orbit coupling. The plasma frequency is Drude's, unscreened. All electrons are taken to have one mean free path λ, which isn't calculated. Correlations that make electrons heavier are left out.", "These are the figures of the magnetic order that is given, and can change much with that order."], "caution": "The crystal's structure or ground state is in some doubt; see the notes after the results.", "structure": {"cell": {"a": 4.479, "b": 5.528, "c": 9.651}, "sites": [["Mo", "2a", 0, 0, 0], ["Pd", "2a", 0, 0, 0.4986], ["Pd", "2b", 0.5, 0, 0.3363], ["Pd", "4d", 0, 0.2493, 0.2486], ["Pd", "4e", 0.5, 0.2471, 0.0858], ["Pt", "2b", 0.5, 0, 0.8418]], "relaxed_in": "r²SCAN", "starting_structure": "a calculated one from the Alexandria database"}, "values": {"plasma_frequency_eV": 3.12, "rms_fermi_velocity_1e5_m_per_s": 2.6, "resistivity_times_mean_free_path_1e-16_ohm_m2": 15.4, "lowest_plasma_frequency_eV": 2.33, "highest_plasma_frequency_eV": 3.74, "resistivity_times_mean_free_path_along_best_axis_1e-16_ohm_m2": 11.3, "resistivity_times_mean_free_path_along_worst_axis_1e-16_ohm_m2": 23.7, "spin_polarisation_of_current_percent": 10}, "ground_state": {"method": "r²SCAN", "program": "dft", "energy_above_hull_meV_per_atom": 74, "magnetic_order": "ferromagnetic", "kind_of_order_is_decided_in_this_method": false}, "notes_on_the_results": {"notes": ["The plasma frequency is 3.74 eV along b, 3.14 along c and 2.33 along a, with a root mean square of 3.12.", "The resistivity times λ is 11.3 × 10⁻¹⁶ Ω m² along b, 15.7 along c and 23.7 along a, with a harmonic mean of 15.4.", "The mean plasma frequency is 2.32 eV for the majority spin and 2.10 eV for the minority spin, which add in squares. In these sums the two spins have 0.47 and 0.36 states per eV and atom, with root-mean-square velocities of 2.56 and 2.64 × 10⁵ m/s. With one relaxation time, the current's spin polarisation is 10%, in favour of the majority spin.", "The remaining notes are on the crystal's structure and ground state.", "The magnetic order is undecided, since the lowest states are too close to rank with confidence. DFT often gives a metal weak moments that the real one lacks, so this one's may not be real."]}, "run_times": {"this_property": ["r²SCAN single point with band energies, 11 runs (8 atoms, 768 k-points, spin-polarised): from 22 s (bands at 115 k-points) to 1.8 min (bands at 484 k-points) on 16 vCPUs, summing to 8.3 min.", "BoltzTraP2, band interpolation and Boltzmann transport, 4 runs (8 atoms): from 8 s (23 bands, 115 irreducible k-points) to 28 s (24 bands, 1,936 irreducible k-points) on 4 vCPUs (AMD EPYC), summing to 58 s.", "Together these used 2.3 vCPU-hours."]}}